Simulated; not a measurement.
{"material": "amorphous SiO₂/largely crystalline HfO₂ with an oxide layer of 50% Mg and 50% Nb", "family": "dipole layers between amorphous silica and largely crystalline hafnia", "design": {"dopant": "Nb", "codopant": "Mg", "share": 50}, "added_cations_1e14_per_cm2": {"Mg": 3.63, "Nb": 3.63}, "method": "Learned potentials made this structure. NEP89 quenched the two films, and PET-MAD relaxed them, and then, with every mass set to 25 u, melted the middle of the stack at 5000 K, held it at 3200 K for 4.5 ps, cooled it to 1400 K in 9 ps and then to 100 K, and relaxed it. r²SCAN at 500 eV (PAW, Γ point, dipole correction) then relaxed it for up to 12 steps, towards 0.12 eV/Å. Atoms tagged 0 stayed where the potentials put them, and those tagged 2 moved as one body. The undoped stacks' and crystalline oxides' values were calculated beforehand in the DFT code, with the same PAW files. A threshold shift is the vacuum step of a blank, which is the same stack with a layer of HfO₂, less this stack's.", "check_against_measurements": "This method missed its check: for six elements, differences between mean shifts were 0.32 V off, where 0.25 was allowed and predicting no change gives 0.44. That supports a large change's direction, and not its size. The other quantities are unchecked. No measured shift was compared for Nb.", "limits": "There is no silicon channel, gate metal or fixed charge, and the layer was put at the interface by hand. The potentials have no explicit long-range electrostatics. PET-MAD's energies favour large dipoles more than r²SCAN's do, so it probably exaggerates differences between layers. The slab's free faces can set its gap. The melt's height is fixed by an assumed volume for each oxide, which the added thickness mostly repeats.", "note": "This is one small glass. Its step scatters from glass to glass by 0.6 to 1.2 V, depending on the layer, so only the mean of many is a prediction. A state's shares are as the DFT code divides it among the atoms, and another division would give other shares.", "zero_of_the_shifts": "The blank only adds HfO₂ to HfO₂, which should shift nothing, yet its vacuum step lies 0.26 ± 0.05 V from that of the stack with no layer, for an unknown cause. So the zero of these shifts is unsure by about that much, and those from the blank were mostly more negative than the measured ones. This layer's mean shift is negative from the blank and positive from the stack with no layer, so the calculation doesn't show which way it moves a threshold.", "threshold_shift_of_all_cells_V": {"mean": -0.062, "standard_error": 0.082, "cells": 128, "mean_from_the_stack_with_no_layer": 0.203}, "r2SCAN": {"vacuum_step_hafnia_less_silica_eV": -2.332, "slab_gap_eV": 2.732, "highest_filled_state_shares": {"Si": 0.04, "O": 0.94, "Hf": 0.0, "Nb": 0.0, "Mg": 0.02}, "lowest_empty_state_shares": {"Si": 0.0, "O": 0.32, "Hf": 0.1, "Nb": 0.57, "Mg": 0.0}, "threshold_shift_V": 0.19, "largest_force_left_eV_per_angstrom": 0.081, "dopants": {"Mg": {"effective_coordination_number": 4.31, "oxygen_bond_angstrom": 2.011, "share_of_its_oxygens_on_Si": 0.11, "share_of_its_oxygens_on_Hf": 0.72}, "Nb": {"effective_coordination_number": 4.97, "oxygen_bond_angstrom": 1.958, "share_of_its_oxygens_on_Si": 0.15, "share_of_its_oxygens_on_Hf": 0.7}}, "Si_O_Si_bridges": 45, "oxygens_on_one_Si": 6, "O_O_bonds": 0}, "structure_from_the_learned_potentials": {"cell_angstrom": [10.5, 10.5, 29.0], "elements": "Si Si O O O Si O Si Si O O Si O O Si O O O O O O Si O O Si Si Si Si O O O Si O O O O Si O Si O O O O O Si O O O Si O O Si O Si O O Si O O O Si O Si O O O O O Si O Si O Hf O Hf O O O O O O O O O Hf Hf Hf Hf O O O O O O O Hf Hf Hf O O O O O Hf Hf O O O O Hf O Hf O O O Hf O Hf Hf O Hf O O Hf O O O O Hf Hf Hf O Hf O O O O O Hf O Hf O O O Nb O O O O Nb O O O O Nb O Mg O O O Mg Mg O Nb Mg O", "tags": "1101001110111000010010110100001001100010000000110111110001011111001110111111111111212121212221121122212222212222121221221212122121211121211112221111111111111111111111", "positions_angstrom": [[8.974, 5.184, 12.916], [5.768, 7.568, 9.559], [6.332, 1.3, 5.233], [2.194, 2.214, 14.379], [5.314, 8.679, 8.44], [4.929, 1.329, 6.087], [4.961, 2.012, 11.196], [7.758, 4.053, 10.56], [9.572, 8.014, 13.262], [9.841, 3.925, 6.96], [6.199, 4.335, 10.848], [8.882, 1.317, 11.624], [1.134, 3.648, 11.47], [1.359, 10.039, 5.48], [8.41, 9.022, 7.427], [3.289, 8.158, 5.66], [5.456, 6.79, 6.456], [8.678, 5.161, 11.324], [3.045, 9.826, 7.673], [9.927, 9.384, 6.998], [4.531, 6.654, 10.051], [8.284, 3.799, 7.422], [2.429, 1.623, 10.417], [0.299, 4.131, 18.878], [10.483, 0.13, 6.125], [9.079, 2.538, 14.245], [7.74, 1.018, 6.007], [6.879, 6.454, 7.151], [4.402, 2.863, 6.167], [0.426, 1.409, 6.995], [10.353, 1.353, 10.962], [3.821, 6.833, 6.439], [3.861, 0.31, 5.396], [3.91, 8.544, 17.848], [9.009, 1.266, 13.245], [8.003, 7.577, 6.822], [0.567, 2.962, 7.386], [3.082, 6.84, 7.917], [1.015, 2.378, 10.452], [7.867, 2.301, 6.994], [8.279, 9.181, 9.019], [9.19, 0.723, 5.254], [6.716, 6.516, 8.77], [3.444, 5.372, 5.813], [4.472, 10.071, 8.446], [1.948, 3.514, 6.812], [8.52, 8.013, 14.491], [4.251, 10.366, 9.997], [2.856, 9.693, 6.042], [2.826, 8.869, 14.974], [8.07, 2.652, 11.279], [3.455, 5.837, 9.131], [6.614, 8.254, 10.762], [6.609, 4.156, 14.407], [8.104, 3.951, 9.014], [0.556, 2.949, 9.004], [3.469, 4.04, 6.762], [9.678, 3.838, 13.48], [7.447, 10.14, 6.789], [3.474, 0.271, 12.535], [5.14, 3.499, 11.754], [2.046, 5.69, 12.943], [2.249, 4.82, 11.591], [2.214, 5.583, 10.138], [3.98, 4.497, 8.267], [5.157, 0.792, 7.62], [3.733, 4.232, 11.669], [7.966, 0.099, 11.123], [3.737, 0.917, 11.133], [7.414, 4.981, 6.726], [8.023, 9.065, 10.649], [9.055, 8.391, 11.755], [7.333, 3.859, 18.917], [1.547, 0.459, 15.823], [7.384, 7.212, 19.12], [2.233, 2.868, 20.129], [5.401, 0.446, 18.827], [0.625, 4.514, 16.014], [6.339, 7.847, 17.204], [6.119, 5.51, 18.97], [5.505, 2.991, 17.638], [9.103, 2.642, 20.114], [2.291, 9.536, 23.758], [5.668, 8.027, 20.098], [2.289, 2.852, 22.233], [4.286, 4.547, 16.912], [5.789, 8.1, 22.238], [1.931, 5.782, 14.905], [4.039, 6.697, 21.752], [2.988, 4.198, 15.468], [9.291, 9.532, 23.763], [7.539, 9.219, 21.946], [2.289, 1.475, 23.705], [9.187, 7.867, 20.163], [3.031, 2.739, 17.453], [4.041, 0.186, 23.33], [2.312, 7.209, 17.927], [4.581, 8.482, 15.939], [2.29, 6.726, 23.708], [0.54, 9.219, 21.943], [0.542, 6.698, 21.752], [10.044, 2.151, 15.465], [0.539, 3.969, 21.94], [5.79, 2.852, 22.233], [7.541, 0.185, 23.331], [2.287, 4.284, 23.759], [7.538, 6.699, 21.752], [1.328, 9.05, 17.696], [4.038, 1.448, 21.749], [7.54, 5.435, 23.332], [0.542, 1.447, 21.747], [9.29, 2.851, 22.232], [0.492, 6.74, 18.668], [5.791, 4.28, 23.762], [4.612, 0.144, 15.939], [4.039, 5.436, 23.334], [7.541, 1.447, 21.748], [5.975, 1.09, 17.012], [0.54, 5.435, 23.331], [9.29, 6.722, 23.706], [9.992, 8.782, 18.528], [4.04, 3.97, 21.945], [7.766, 1.711, 18.154], [9.29, 8.101, 22.237], [9.657, 9.531, 16.537], [4.043, 9.222, 21.941], [9.29, 1.471, 23.701], [5.792, 4.78, 15.627], [2.291, 8.102, 22.236], [4.029, 9.4, 19.608], [0.541, 0.186, 23.329], [8.771, 7.265, 17.422], [3.986, 2.116, 19.27], [0.485, 1.799, 17.718], [5.789, 9.53, 23.767], [2.644, 7.965, 19.998], [9.29, 4.282, 23.76], [5.788, 2.854, 20.131], [8.002, 0.598, 19.762], [8.286, 4.216, 17.198], [9.816, 5.388, 17.427], [5.791, 1.47, 23.7], [7.54, 3.97, 21.943], [5.787, 6.721, 23.708], [1.573, 2.644, 15.965], [9.974, 6.42, 13.231], [7.571, 5.289, 13.735], [6.186, 8.652, 14.859], [7.854, 9.385, 18.734], [1.034, 9.226, 15.663], [9.923, 0.229, 19.454], [0.276, 8.916, 13.88], [8.624, 5.44, 19.39], [5.611, 3.526, 13.304], [7.671, 8.67, 16.039], [0.975, 7.11, 16.109], [9.232, 1.009, 16.826], [2.898, 0.47, 19.435], [7.472, 0.106, 16.118], [3.535, 6.581, 16.098], [3.211, 0.426, 14.375], [10.423, 5.702, 20.206], [7.576, 2.876, 14.832], [0.473, 2.328, 19.44], [4.515, 6.212, 19.917], [3.376, 5.526, 18.499]]}, "structure_after_r2SCAN": {"cell_angstrom": [10.5, 10.5, 29.0], "elements": "Si Si O O O Si O Si Si O O Si O O Si O O O O O O Si O O Si Si Si Si O O O Si O O O O Si O Si O O O O O Si O O O Si O O Si O Si O O Si O O O Si O Si O O O O O Si O Si O Hf O Hf O O O O O O O O O Hf Hf Hf Hf O O O O O O O Hf Hf Hf O O O O O Hf Hf O O O O Hf O Hf O O O Hf O Hf Hf O Hf O O Hf O O O O Hf Hf Hf O Hf O O O O O Hf O Hf O O O Nb O O O O Nb O O O O Nb O Mg O O O Mg Mg O Nb Mg O", "tags": "1101001110111000010010110100001001100010000000110111110001011111001110111111111111212121212221121122212222212222121221221212122121211121211112221111111111111111111111", "positions_angstrom": [[8.78, 5.238, 12.858], [5.727, 7.546, 9.546], [6.332, 1.3, 5.233], [1.877, 2.252, 14.184], [5.314, 8.679, 8.44], [4.929, 1.329, 6.087], [4.823, 2.014, 11.194], [7.607, 4.077, 10.506], [9.42, 8.044, 13.154], [9.841, 3.925, 6.96], [6.032, 4.326, 10.7], [8.703, 1.348, 11.567], [1.001, 3.666, 11.443], [1.359, 10.039, 5.48], [8.41, 9.022, 7.427], [3.289, 8.158, 5.66], [5.456, 6.79, 6.456], [8.465, 5.227, 11.281], [3.045, 9.826, 7.673], [9.927, 9.384, 6.998], [4.49, 6.638, 10.048], [8.284, 3.799, 7.422], [2.293, 1.567, 10.468], [-0.032, 4.176, 18.661], [10.483, 0.13, 6.125], [8.818, 2.582, 14.135], [7.74, 1.018, 6.007], [6.879, 6.454, 7.151], [4.402, 2.863, 6.167], [0.426, 1.409, 6.995], [10.184, 1.398, 10.936], [3.821, 6.833, 6.439], [3.861, 0.31, 5.396], [3.617, 8.57, 17.638], [8.794, 1.276, 13.19], [8.003, 7.577, 6.822], [0.567, 2.962, 7.386], [3.082, 6.84, 7.917], [0.907, 2.365, 10.459], [7.867, 2.301, 6.994], [8.279, 9.181, 9.019], [9.19, 0.723, 5.254], [6.716, 6.516, 8.77], [3.444, 5.372, 5.813], [4.472, 10.071, 8.446], [1.948, 3.514, 6.812], [8.306, 8.083, 14.319], [4.202, 10.368, 9.985], [2.856, 9.693, 6.042], [2.55, 8.9, 14.853], [7.882, 2.688, 11.268], [3.422, 5.827, 9.113], [6.543, 8.25, 10.755], [6.4, 4.255, 14.318], [8.104, 3.951, 9.014], [0.556, 2.949, 9.004], [3.469, 4.04, 6.762], [9.452, 3.864, 13.376], [7.447, 10.14, 6.789], [3.396, 0.208, 12.51], [4.981, 3.532, 11.647], [1.888, 5.782, 12.78], [2.099, 4.853, 11.473], [2.101, 5.601, 10.023], [3.98, 4.497, 8.267], [5.157, 0.792, 7.62], [3.576, 4.258, 11.547], [7.812, 0.113, 11.073], [3.639, 0.885, 11.119], [7.414, 4.981, 6.726], [7.926, 9.084, 10.6], [8.995, 8.402, 11.64], [7.018, 3.914, 18.669], [1.34, 0.526, 15.697], [7.059, 7.263, 18.862], [1.918, 2.9, 19.915], [5.162, 0.481, 18.654], [0.33, 4.58, 15.809], [6.046, 7.909, 16.983], [5.779, 5.565, 18.681], [5.213, 3.026, 17.397], [8.752, 2.696, 19.901], [1.953, 9.562, 23.533], [5.358, 8.058, 19.88], [1.951, 2.878, 22.008], [3.996, 4.612, 16.724], [5.451, 8.126, 22.013], [1.652, 5.844, 14.72], [3.701, 6.723, 21.527], [2.694, 4.246, 15.281], [8.953, 9.558, 23.538], [7.201, 9.245, 21.721], [1.951, 1.501, 23.48], [8.84, 7.908, 19.944], [2.745, 2.782, 17.26], [3.703, 0.212, 23.105], [2.008, 7.247, 17.74], [4.328, 8.482, 15.732], [1.952, 6.752, 23.483], [0.202, 9.245, 21.718], [0.204, 6.724, 21.526], [9.778, 2.214, 15.366], [0.201, 3.995, 21.715], [5.452, 2.878, 22.008], [7.203, 0.211, 23.106], [1.949, 4.31, 23.534], [7.2, 6.725, 21.527], [1.041, 9.103, 17.556], [3.7, 1.474, 21.524], [7.202, 5.461, 23.106], [0.204, 1.473, 21.522], [8.952, 2.877, 22.007], [0.175, 6.792, 18.47], [5.453, 4.306, 23.537], [4.349, 0.143, 15.794], [3.701, 5.462, 23.108], [7.203, 1.473, 21.523], [5.709, 1.138, 16.798], [0.202, 5.461, 23.105], [8.952, 6.748, 23.48], [9.689, 8.836, 18.338], [3.702, 3.996, 21.72], [7.466, 1.77, 17.935], [8.952, 8.127, 22.012], [9.397, 9.597, 16.363], [3.705, 9.248, 21.716], [8.952, 1.497, 23.476], [5.537, 4.892, 15.497], [1.953, 8.128, 22.01], [3.734, 9.442, 19.377], [0.203, 0.212, 23.104], [8.474, 7.324, 17.195], [3.665, 2.156, 19.038], [0.214, 1.815, 17.558], [5.451, 9.556, 23.542], [2.334, 8.013, 19.788], [8.952, 4.308, 23.535], [5.468, 2.916, 19.907], [7.615, 0.634, 19.531], [7.996, 4.283, 16.969], [9.52, 5.447, 17.194], [5.453, 1.496, 23.475], [7.202, 3.996, 21.718], [5.449, 6.747, 23.483], [1.29, 2.704, 15.774], [9.824, 6.443, 13.203], [7.404, 5.387, 13.711], [5.931, 8.694, 14.638], [7.534, 9.431, 18.472], [0.784, 9.296, 15.539], [9.553, 0.281, 19.248], [0.098, 8.973, 13.743], [8.28, 5.492, 19.162], [5.424, 3.653, 13.195], [7.399, 8.74, 15.828], [0.718, 7.178, 15.945], [8.954, 1.049, 16.681], [2.611, 0.508, 19.191], [7.21, 0.171, 15.898], [3.266, 6.6, 15.91], [2.939, 0.453, 14.282], [10.064, 5.75, 19.977], [7.321, 2.932, 14.712], [0.136, 2.381, 19.25], [4.205, 6.251, 19.693], [3.04, 5.554, 18.308]]}, "run_times": ["melt and quench of 2 cells with the learned potential PET-MAD, 64 runs (166 atoms): 3,460 to 5,289 s each on 4 vCPUs (AMD EPYC).", "r²SCAN relaxation, 128 runs (166 atoms): 103 to 1,461 s each on 16 vCPUs (AMD EPYC, Intel Xeon).", "HSE06 single point, 4 runs (166 atoms): 423 to 511 s each on 16 vCPUs (AMD EPYC)."]}